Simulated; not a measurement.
{"step": "Si3H8* → SiH3SiH2* + SiH3*", "covered_by": "CO*, 12 in the cell, or 9.7 a nm²", "face": "tetragonal MoSi₂(112)", "about": "Part of a network of reactions for the thermal atomic layer deposition of MoSi2 on itself. The slab was cut from the crystal at rev-vdW-DF2's lattice (a = 3.215, c = 7.867 Å), and is 8.3 Å thick, with its lowest 57% of atoms held and Si outermost. In rev-vdW-DF2 it had the lowest surface energy of 19 endings of 9 low-index faces that aren't polar, each in its smallest cell, at chemical potentials midway between those of the film's equilibria with its two neighbouring solids. In rev-vdW-DF2's tests of this slab with Cl, CO and an adatom, a finer k-mesh than the energies' moved an energy of adsorption by up to 0.02 eV (1.8%), a wider cell (where the site was the same) by 0.03 eV (2.3%), and more held layers by 0.09 eV (7.4%), where the percentages are of those energies' mean size. Its outer atoms shift off their symmetric places, in patterns that lie within 0.02 eV a cell of one another. The film is taken to be this form of the crystal, though it may grow in another, or be amorphous.", "method": "Plane-wave PAW DFT in our DFT code. rev-vdW-DF2 made the structures and vibrations, from starts that learned potentials proposed, and r²SCAN+rVV10, optB88-vdW and RPBE are single points on those structures. optB88-vdW is close kin to rev-vdW-DF2, so their agreement shows little. RPBE has no dispersion, so it binds large fragments too weakly, to the slab and to each other. A star marks what is adsorbed. Energies are electronic, with no zero-point energy unless they say so. PET-MAD ran with D3 dispersion. The slab is Mo24Si60, with its lowest 48 atoms held, in a cell of 1.24 nm² by 27.5 Å, with a dipole correction. Its k-mesh is 2×2 shifted for structures and 3×3 for energies, which are extrapolated from a Gaussian smearing of 0.2 eV. Each energy had a search for lower electronic states. rev-vdW-DF2's also tested for a magnet, and the other methods have spin only where it found one. In a bond or a structure the slab's atoms are marked (s) and the layer's (l), and z is from the slab's highest atom under the layer alone. Atoms count as bonded within 1.22 times the sum of their covalent radii plus 0.1 Å, and hollows of different stacking aren't told apart. Wavenumbers are with the slab held still, so by the reduced mass the stretch of a bond to one of its atoms is too low, by up to about half where that atom is much the lighter. The layer is held still too, so the stretch of a heavy atom's bond to one of its light atoms can be several times too low. The layer's copies are spectators, and whatever the equation names is added to them. Every structure has that same count, which stay whole on the slab but are arranged anew, and its energy is taken against the layer alone, as its own search arranged it, which needn't be the lowest way. What is added can squeeze the spectators into the rest of a small cell, which can cost more than on a wide face at this coverage. Only a metal atom that is added, bare or in a complex, may bond to spectators, and not if one of its ligands is their like. Any other bond to one counts as another species, and so as another step. Whether such a layer would form, or last at a process's temperature, isn't tested here. Each reactant and product is at its lowest found, in a cell of its own with the whole layer. But Si3H8* was sought by landing the free molecule, so a lower form may lie behind a barrier. A path may pass through such a form, and the values still count from the given one.", "the_layer_alone_in_rev-vdW-DF2": {"copies_by_their_bonds": {"C to 2 Si": 5, "C to 1 Mo": 3, "C to 1 Mo and 1 Si": 2, "C to 2 Si; O to 1 Si": 1, "C to 1 Si": 1}, "it_rebuilds_the_face": "It moves atoms of the slab by up to about 1.7 Å."}, "search": "The learned potential PET-MAD began 36 scans and 80 guesses with the bonds half made, tried tops in 64 further arrangements of the spectators, and refined the lowest. DFT tried 3 of its lowest paths, and a lower one may exist. Moves between sites, of the spectators too, are taken to be faster than the step.", "known_errors": ["Against 15 barriers of small molecules on Ru, Rh, Ir and NiAl, derived from measurements (three are those of functionals that match molecular beams, one of them RPBE), the mean absolute error was 0.41 eV (46% of the mean size) in rev-vdW-DF2, 0.50 (55%) in r²SCAN+rVV10, 0.35 (39%) in optB88-vdW and 0.16 (18%) in RPBE. On average rev-vdW-DF2 put the 7 from the gas 0.56 eV (77%) too low, the 5 splittings on the surface 0.29 eV (31%) too low and the 3 recombinations 0.28 eV (22%) too high. In rev-vdW-DF2, 29 differences between them of over 0.2 eV (0.87 on average) were 58% off, and 86% had the right sign. So rev-vdW-DF2 missed our pass mark (0.2 eV and 25%, with differences under 50% off and 85% right in sign). RPBE met it. Trends between faces are barely tested. No measured case had a halogen, a precursor or a large ligand, or was on Mo or a silicide.", "That check is of clean faces. Among spectators only two values were checked, water's binding among O on Ru and CO's barrier to burning among O on Rh (with 0.44 of a layer, against the measured 0.5), and the mean absolute error was 0.18 eV (20% of the mean size) in rev-vdW-DF2, 0.33 (37%) in r²SCAN+rVV10, 0.18 (21%) in optB88-vdW and 0.27 (30%) in RPBE. These are too few for a pass.", "A lower arrangement may exist. A fragment that is no step's reactant has seldom had such a start.", "Of 161 random states and tops on covered faces, a search twice as long from another seed found one lower by over 0.1 eV for 29 (18%), by 1.12 eV at most, and only a higher one for 25. It found one for 1 of the 2 that had none.", "In 14 random cases with no spin in the narrower cells, VASP's r²SCAN+rVV10 gave the saddles' heights over their two ends within 0.008 eV of this program's on average (1.0% of their mean size), and 0.04 eV at worst."], "outcome": "On the lowest proposed path DFT couldn't converge this step's saddle, so the barrier is only an estimate, which may be too high or too low. The top is no stationary point: DFT relaxed it with its reacting coordinates held where PET-MAD's path was highest, and with springs on any other bond within the adsorbate that was about to part. Its distances from the slab were held too, as a first relaxation slid away from that point or was otherwise unsound. ", "top_above_the_reactants_eV": {"clean": {"rev-vdW-DF2": 0.53, "r²SCAN+rVV10": 0.5, "optB88-vdW": 0.63, "RPBE": 0.76}}, "top_above_the_free_molecule_eV": {"clean": {"rev-vdW-DF2": -0.02, "r²SCAN+rVV10": -0.03, "optB88-vdW": -0.01, "RPBE": 1.03}}, "top_above_the_products_eV": {"clean": {"rev-vdW-DF2": 1.84, "r²SCAN+rVV10": 1.97, "optB88-vdW": 1.93, "RPBE": 2.11}}, "reaction_energy_eV": {"clean": {"rev-vdW-DF2": -1.31, "r²SCAN+rVV10": -1.47, "optB88-vdW": -1.29, "RPBE": -1.36}}, "in_rev-vdW-DF2": {"apart": {"Si3H8*": "H to 1 Si", "SiH3SiH2*": "Si to 1 Si", "SiH3*": "Si to 1 Si"}, "at_the_top": {"bonds_to_the_slab_Å": {"H6–Si(s)": [1.72]}, "own_bonds_Å": {"Si1–H2": 1.49, "Si1–H3": 1.5, "Si1–H4": 1.49, "Si1–Si5": 2.36, "Si5–H6": 1.6, "Si5–H7": 1.49, "Si8–H9": 1.48, "Si8–H10": 1.49, "Si8–H11": 1.48}, "bader_charge_e": 0.14, "bader_charges_e": {"Si1": 2.11, "Si5": 1.0, "Si8": 2.06}, "work_function_eV": {"the_layer_alone": 6.01, "with_it": 4.87}, "moment_of_the_cell_μB": 0.02, "wavenumbers_cm-1": "132i 26 39 46 81 89 93 133 167 173 219 231 359 398 454 491 561 619 636 816 897 900 907 915 916 1717 2141 2153 2153 2165 2196 2212 2239", "to_the_nearest_spectators_Å": ["H7–O(l) 2.49", "H9–O(l) 2.54", "H2–O(l) 2.73"]}}, "notes": ["Si3H8* is bound differently on the clean face (no bond to the slab), so the two faces' values are of unlike states.", "The two faces' tops are bound in unlike ways, so their difference includes a change of path.", "In RPBE the reactant lies above the free molecule at this structure, so barriers and rates from that state mean little there."], "doubts": ["Some of these results are doubtful; see the notes after them."], "notes_on_the_results": {"doubts": ["Si3H8*, with the layer, moves an atom of the slab by about 1.58 Å, so it doesn't simply lie on the face as that was cut.", "SiH3SiH2*, with the layer, moves an atom of the slab by about 1.66 Å, so it doesn't simply lie on the face as that was cut.", "In rev-vdW-DF2 2 of 3 starts of SiH3SiH2* didn't stay as they were. The lowest of those bonded to a spectator, or changed or pushed off one, 1.01 eV below the given state, which may be short-lived.", "SiH3*, with the layer, moves an atom of the slab by about 1.7 Å, so it doesn't simply lie on the face as that was cut.", "In rev-vdW-DF2 3 of 4 starts of SiH3* didn't stay as they were. The lowest of those moved an atom of the surface by 2.6 Å, 1.02 eV below the given state, which may be short-lived.", "The top, with the layer, moves an atom of the slab by about 1.59 Å, so it doesn't simply lie on the face as that was cut.", "The top is taken against the reactant's rearranged layer too."]}, "run_times": ["a search for a fragment's layers with the learned potential PET-MAD (128 atoms): 5,764 s on 16 vCPUs (AMD EPYC).", "anneals by molecular dynamics, and relaxations with a learned potential, and not DFT (108 atoms): 107 s on one shared H100.", "relaxations with a learned potential, and not DFT (108 atoms): 2 s on one shared H100.", "rev-vdW-DF2 relaxation of a slab in our DFT code, 5 runs (108 atoms): 135 to 248 s each on 16 vCPUs (AMD EPYC, Intel Xeon).", "rev-vdW-DF2 single point on a slab in our DFT code, with a search for lower electronic states, 6 runs (108 to 119 atoms): 24 to 604 s each on 16 vCPUs (AMD EPYC, Intel Xeon).", "a search for a fragment's poses with the learned potential PET-MAD (95 atoms): 628 s on 16 vCPUs (AMD EPYC).", "a search for a step's saddles with the learned potential PET-MAD, 2 runs (95 to 119 atoms): 2,230 to 3,472 s each on 16 vCPUs (AMD EPYC, Intel Xeon).", "a search for a fragment's poses among spectators with the learned potential PET-MAD (119 atoms): 1,048 s on 16 vCPUs (AMD EPYC).", "rev-vdW-DF2 search for a saddle and its ends in our DFT code, with the learned potential PET-MAD choosing the steps, 2 runs (119 atoms): 1,735 to 1,848 s each on 16 vCPUs (AMD EPYC, Intel Xeon).", "r²SCAN+rVV10 single point on a slab in our DFT code, with a search for lower electronic states, 2 runs (108 atoms): 128 to 235 s each on 16 vCPUs (AMD EPYC, Intel Xeon).", "optB88-vdW single point on a slab in our DFT code, with a search for lower electronic states, 2 runs (108 atoms): 53 to 88 s each on 16 vCPUs (AMD EPYC, Intel Xeon).", "RPBE single point on a slab in our DFT code, with a search for lower electronic states, 2 runs (108 atoms): 40 to 45 s each on 16 vCPUs (AMD EPYC).", "rev-vdW-DF2 relaxation of a held top in our DFT code, with the learned potential PET-MAD choosing the steps, 2 runs (119 atoms): 211 to 290 s each on 16 vCPUs (AMD EPYC, Intel Xeon).", "r²SCAN+rVV10 single point on a slab in our DFT code, with a search for lower electronic states, 2 runs (119 atoms): 174 to 177 s each on 32 vCPUs (AMD EPYC).", "optB88-vdW single point on a slab in our DFT code, with a search for lower electronic states, 2 runs (119 atoms): 224 to 279 s each on 32 vCPUs (Intel Xeon).", "RPBE single point on a slab in our DFT code, with a search for lower electronic states, 2 runs (119 atoms): 96 to 101 s each on 32 vCPUs (AMD EPYC).", "rev-vdW-DF2 force constants of an adsorbate by finite differences in our DFT code, 4 runs (119 atoms): 461 to 2,316 s each on 16 vCPUs (AMD EPYC, Intel Xeon).", "rev-vdW-DF2 single point on a slab in our DFT code, with a search for lower electronic states (119 atoms): 240 s on 32 vCPUs (Intel Xeon)."]}